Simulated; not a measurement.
{"formula": "CaZn2TeO6", "space_group": "R3", "property": "spin–orbit splittings at the band edges", "method": {"name": "r²SCAN with spin–orbit coupling", "program": "dft", "known_error": "In our tests on 11 semiconductors with no atom heavier than tellurium, r²SCAN's split-off energies were typically 5% under the measured ones (in Carrier and Wei, arXiv:cond-mat/0403409), while its gaps are usually too narrow, and its spin splittings have had only one test against measurement (Sakano et al., arXiv:1205.3005)."}, "notes": ["The bands, and so the gap, were made self-consistent with spin–orbit coupling, with no atom moved.", "Coordinates of k are in the reciprocal axes of the conventional cell.", "The remaining notes are on the crystal's structure and ground state.", "The gap in r²SCAN is typically 20 to 30% too narrow, by our tests."], "values": {"r²SCAN_gap_without_the_coupling_eV": 2.74, "r²SCAN_gap_with_the_coupling_eV": 2.73, "valence_top_at": "near k = (0, 0, 0.5)", "conduction_bottom_at": "Γ", "valence_spin_splitting_meV": 21, "conduction_spin_splitting_meV": 0, "conduction_spin_splitting_coefficient_α_eV_Å": "under 0.05"}, "structure": {"cell": {"a": 5.33, "c": 14.398}, "sites": [["Ca", "3a", 0, 0, 0], ["Zn", "3a", 0, 0, 0.217], ["Zn", "3a", 0, 0, 0.7251], ["Te", "3a", 0, 0, 0.5113], ["O", "9b", 0.0284, 0.3514, 0.1081], ["O", "9b", 0.0636, 0.6894, 0.2626]], "relaxed_in": "r²SCAN", "starting_structure": "a calculated one from the Alexandria database"}, "ground_state": {"method": "r²SCAN", "program": "dft", "energy_above_hull_meV_per_atom": 67, "magnetic_order": "none"}, "notes_on_the_results": {"notes": ["Without the coupling, neither edge is a threefold level that lies clear of the other bands, so no split-off energy is given.", "Spins at the valence edge: the band's two branches lie 21 meV apart, with their spins along [0 0 1]. The edge is a valley away from the k-points at which time reversal makes them meet, so it has no linear coefficient. Of such points the band comes nearest to the edge at Γ, 41 meV lower, near which its branches part by 2αk, with α of 0.25 eV Å along [0 0 1] and next to nothing across it.", "Spins at the conduction edge: the band's two branches lie within 1 meV of each other. Near Γ they have no splitting that is linear in k, or one with a coefficient under 0.05 eV Å. The fit gives about 0.026, which is too small to be resolved here."]}, "run_times": {"this_property": ["r²SCAN+SOC single point with band energies (10 atoms, 98 k-points, with a search for the band edges over many further k-points): 17 s on 16 vCPUs (AMD EPYC)."]}}